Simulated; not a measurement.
{"formula": "Pr2H2I3Br", "space_group": "P3m1", "property": "band gap", "method": {"name": "HSE06, without phonons or spin–orbit coupling, but for the values that name the coupling", "program": "our DFT code", "known_error": "In our tests on six semiconductors with 4f electrons in the core, HSE06's gap was narrower than the measured one, mostly an edge of absorption, by 0.35 eV on average and by up to 0.6."}, "notes": ["HSE06's band edges were sought on its k-mesh, at points where the ground state's bands lie at or near their edges, and where its own levels pointed to a narrower gap. So a place that symmetry doesn't fix is usually taken from those bands, and is only rough.", "Real 4f levels can lie within the gap, and absorb light below it.", "Coordinates of k are in the reciprocal axes of the conventional cell.", "The remaining notes are on the crystal's structure and ground state.", "Pr is calculated as trivalent, with its 4f electrons held in the core, so their moment and levels are left out. Its PAW file is pslibrary's, regenerated with an added f projector that was set by agreement with VASP.", "The ground state's values with spin–orbit coupling are our DFT code's without it, plus the changes that VASP finds in r²SCAN, since our DFT code can't add it with our PAW files that hold 4f electrons in the core."], "caution": "The crystal's structure or ground state is in some doubt; see the notes after the results.", "structure": {"cell": {"a": 4.119, "c": 15.178}, "sites": [["Pr", "1a", 0, 0, 0], ["Pr", "1a", 0, 0, 0.4842], ["H", "1b", "1/3", "2/3", 0.4863], ["H", "1c", "2/3", "1/3", 0.9999], ["I", "1b", "1/3", "2/3", 0.1439], ["I", "1b", "1/3", "2/3", 0.8559], ["I", "1c", "2/3", "1/3", 0.6288], ["Br", "1c", "2/3", "1/3", 0.3584]], "relaxed_in": "r²SCAN+rVV10", "starting_structure": "a calculated one from the Open Quantum Materials Database"}, "values": {"band_gap_eV": 3.84, "gap_type": "indirect", "valence_top_at": "Γ", "conduction_bottom_at": "near k = (0.11, 0.12, 0.01)", "least_direct_gap_eV": 4.03, "least_direct_gap_at": "near k = (0.1, 0, 0)", "band_gap_with_spin_orbit_eV": 3.67, "least_direct_gap_with_spin_orbit_eV": 3.87}, "ground_state": {"method": "r²SCAN+rVV10", "program": "our DFT code", "energy_above_hull_meV_per_atom": 3, "band_gap_eV": 3.37, "band_gap_with_spin_orbit_eV": 3.2, "magnetic_order_without_4f_moments": "none"}, "notes_on_the_results": {"notes": ["The gap with spin–orbit coupling is HSE06's, less the 0.17 eV that the coupling takes from the gap in VASP's r²SCAN on this structure. That is only an estimate, and may be too wide, since VASP's band edges weren't searched for. The least direct gap with it is estimated in the same way. The coupling can't be added in our DFT code, since our PAW files with 4f electrons in the core are only scalar-relativistic.", "The remaining notes are on the crystal's structure and ground state.", "The ground state's band edges weren't searched for again with spin–orbit coupling, so its gap with that may be too wide."]}, "run_times": {"this_property": ["Our DFT code, HSE06 single point with band energies (8 atoms, 36 k-points, bands at 4 k-points): 82 s on 16 vCPUs (Intel Xeon)."]}}